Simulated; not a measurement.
{"material": "amorphous Si₆₆B₃₄ oxynitride with 59% N", "nominal_atomic_percent": {"B": 14.09, "N": 34.55, "O": 24.01, "Si": 27.35}, "how_its_cells_were_made": "The learned potential PET-MAD-S 1.6 cooled 6 melts of about 99 atoms (starting temperature 3800 to 4400 K) at 110 to 120 K/ps, with its pressure corrected to DFT's, to 45% of their starting temperature, and then to 300 K in a few ps. VASP, in r²SCAN+rVV10 without spin, then relaxed each glass's atoms and volume at 0 K. Springs kept the hot anions from pairing. So fast a quench leaves more disorder than a real glass has, and the composition may really crystallise or unmix.", "caution": "Some of these results are doubtful; see the notes after them.", "cells": 6, "density": {"method": "The volume that VASP's r²SCAN+rVV10 gave after the learned potential's quench.", "known_error": "It was 4% from the measured density (root mean square) in 45 oxide glasses and dense films.", "g_per_cm3": 2.57}, "thermal_conductivity": {"method": "Calculated by the harmonic theory of Allen and Feldman, in r²SCAN+rVV10 without spin, by our plane-wave PAW DFT code. That relaxed each cell's atoms again at its volume, to 0.003 eV/Å, and found its force constants by perturbation theory, at 500 eV and Γ. They were interpolated to 4×4×4 wavevectors, with the long-ranged forces of the Born charges. A mode's diffusivity sums its couplings to the others by the heat flux, and we gave that sum's delta function a Gaussian's standard deviation of 1.9 to 2 meV, which is four spacings of the lower half of the modes. The modes have Bose–Einstein statistics, and the structure is frozen at every temperature. Anharmonicity, the long free paths of sound waves, any electrons' heat and a film's interfaces are left out.", "known_error": "It usually reads low, and it failed its check on films. For about 55 bulk oxide glasses at room temperature, it gave a median 0.8 of the measured value, and 0.65 to 1.1 for eight in ten. About a quarter of those were measured as diffusivities, which we multiplied by our own heat capacities. For 19 oxide and nitride films the median was 0.8 too, but that range was 0.5 to 1.6, and it predicted the changes between one laboratory's films no better than assuming none. In–Zn and In–Ga–Zn oxides read 0.45 to 0.75, and no oxide of Hf or Zr could be checked. Other temperatures are nearly unchecked, and the cold values can be much lower still, as Si₃N₄'s was at 100 K.", "numerical_tests": "In tests on three to fourteen oxide cells each, other k-points, a higher cutoff or HSE06 moved the value at 300 K by under 2%. Twice the atoms moved Al₂O₃'s by 2%, and SiO₂'s by −1 ± 8%. VASP's force constants, with our own sum, agreed within 3% in two cells.", "cautions": ["Some of these results are doubtful; see the notes after them."], "at_300_k_w_per_m_k": 1.07, "its_standard_error_over_the_cells": 0.04, "by_cell_at_300_k_w_per_m_k": {"1": 1.07, "2": 1.25, "3": 0.992, "4": 1.01, "5": 1.04, "6": 1.06}, "thermal_diffusivity_at_300_k_mm2_per_s": 0.563, "by_temperature_w_per_m_k": {"100 K": 0.417, "150 K": 0.647, "200 K": 0.826, "250 K": 0.964, "300 K": 1.07, "400 K": 1.22, "500 K": 1.32, "600 K": 1.38}, "notes_on_the_results": {"cautions": ["In cell 2, halving or doubling the Gaussian changes the value at 100 K by 11%."]}}, "minimum_thermal_conductivity": {"method": "Cahill and Pohl's formula, for comparison, with the speeds of sound from Voigt's averages of VASP's r²SCAN+rVV10 elastic constants. For those a learned potential proposed how the ions follow a strain.", "known_error": "For about 75 oxides and nitrides, the value at 300 K was a median 1.0 times the measured one, and 0.7 to 1.6 for eight in ten. Such cells' Young's moduli average about a fifth under the measured ones, so the speeds are probably a tenth low.", "longitudinal_and_transverse_speeds_km_per_s": [8.35, 4.87], "at_300_k_w_per_m_k": 1.4, "at_high_temperature_w_per_m_k": 2.0}, "thermodynamics": {"method": "Our harmonic sums over the same r²SCAN+rVV10 modes of our DFT code, at constant volume.", "known_error": "They weren't checked against measurements. They leave out anharmonicity, expansion, the glass transition and the configurational entropy.", "heat_capacity_j_per_g_k": {"100 K": 0.2, "150 K": 0.355, "200 K": 0.499, "250 K": 0.628, "300 K": 0.74, "400 K": 0.915, "500 K": 1.04, "600 K": 1.12}, "vibrational_entropy_at_300_k_j_per_k_and_mole_of_atoms": 10.5, "zero_point_energy_mev_per_atom": 118.0}, "vibrations": {"method": "Our sums over the same harmonic r²SCAN+rVV10 modes and Allen–Feldman diffusivities of our DFT code, with the cells pooled. A participation ratio is 1 where all atoms share a mode's energy equally.", "known_error": "They weren't checked against measurements. In four cells of various glasses, VASP's wavenumbers agreed within about 5 cm⁻¹ (root mean square). So small a cell describes the lowest band poorly, and overstates a localised mode's participation ratio.", "columns": ["per cent of the modes", "their mean diffusivity in mm²/s", "per cent of the conductivity at 300 K", "their mean participation ratio at Γ", "per cent of the infrared intensity at Γ, by the Born charges of every cell"], "by_wavenumber_per_cm": {"0 to 100": [1.9, 1.445, 9.3, 0.37, 0.0], "100 to 200": [8.4, 0.828, 22.2, 0.43, 0.2], "200 to 300": [10.5, 0.677, 21.1, 0.44, 0.7], "300 to 400": [11.5, 0.597, 18.2, 0.46, 2.1], "400 to 500": [10.8, 0.46, 11.5, 0.44, 4.7], "500 to 600": [7.6, 0.398, 5.9, 0.43, 3.9], "600 to 700": [8.7, 0.354, 4.9, 0.34, 5.1], "700 to 800": [7.7, 0.28, 2.7, 0.32, 8.3], "800 to 900": [7.3, 0.221, 1.6, 0.26, 12.7], "900 to 1000": [7.1, 0.196, 1.0, 0.2, 16.2], "1000 to 1100": [6.2, 0.225, 0.8, 0.19, 13.8], "1100 to 1200": [4.8, 0.213, 0.4, 0.15, 11.7], "1200 to 1300": [3.5, 0.222, 0.2, 0.12, 7.9], "1300 to 1400": [2.3, 0.208, 0.1, 0.09, 7.0], "1400 to 1500": [1.2, 0.144, 0.0, 0.05, 3.5], "1500 to 1600": [0.1, 0.015, 0.0, 0.04, 0.0], "1600 to 1700": [0.1, 0.025, 0.0, 0.02, 0.4], "1700 to 1800": [0.1, 0.056, 0.0, 0.02, 0.3], "1800 to 1900": [0.1, 0.042, 0.0, 0.02, 0.7], "2000 to 2100": [0.1, 0.037, 0.0, 0.02, 0.7]}}, "dielectric_response": {"method": "Perturbation theory in r²SCAN+rVV10 by our DFT code, on a shifted 2×2×2 mesh, with the ions' part from the harmonic modes at Γ. One soft mode can dominate that part in a cell, so these are medians over every cell.", "known_error": "These weren't themselves checked against measurements. In 356 oxide cells both constants were a median 2% above those of a method in VASP, whose static constant erred by about 25% against measured oxides. That one was 1.6 to 1.8 times too high for five of nine films with much La or Zr, and only 0.4 to 0.6 of the four highest measured constants, those of Nb₂O₅, SrTa₂O₆, LaLuO₃ and a bismuth borate.", "electronic_dielectric_constant": 3.14, "static_dielectric_constant": 5.75, "mean_born_charges_e": {"B": 2.12, "N": -2.13, "O": -1.83, "Si": 3.23}}, "notes_on_the_results": {"caution": ["In these cells, as last relaxed in r²SCAN+rVV10 by our DFT code, boron has only two neighbours within 2 Å at 5 of 84 sites. The learned potential's fast quench often leaves such atoms, which a real glass needn't have. In r²SCAN+rVV10, cells with them typically have a harmonic mode at 1,800 to 2,100 cm⁻¹, which cells without them lack."]}, "run_times": ["r²SCAN+rVV10 relaxation, perturbation theory with a field and Allen–Feldman sums in our DFT code, 6 runs (99 to 101 atoms): 296 to 414 s each on 16 vCPUs (AMD EPYC)."]}